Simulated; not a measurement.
{"formula": "NbRuSb", "space_group": "F-43m", "property": "infrared spectrum", "method": {"name": "r²SCAN, from the harmonic vibrations at Γ and the Born charges", "program": "dft", "known_error": "In our tests of r²SCAN on 200 measured infrared and Raman lines of 41 crystals, half of the frequencies were within 1.6% and nine in ten within 7%, soft ones worst, but no intensity was compared with a measurement."}, "notes": ["By symmetry, the optical modes are 2T2, seen in both Raman and infrared spectra.", "The values leave out spin–orbit coupling."], "caution": "The crystal's structure or ground state is in some doubt; see the notes after the results.", "values": {"infrared_active_lines": 2, "strongest_line_cm-1": 229, "its_intensity_km_per_mol": 2349, "total_intensity_km_per_mol": 2578, "highest_polar_longitudinal_frequency_cm-1": 297, "lines": [{"frequency_cm-1": 187, "symmetry": "T2", "relative_intensity": 10, "raman_active": true, "kinetic_energy": "Nb 58%, Sb 42%"}, {"frequency_cm-1": 229, "symmetry": "T2", "relative_intensity": 100, "raman_active": true, "kinetic_energy": "Ru 68%, Sb 20%", "motion": "stretches Ru–Sb"}]}, "structure": {"cell": {"a": 6.162}, "sites": [["Nb", "4a", 0, 0, 0], ["Ru", "4c", 0.25, 0.25, 0.25], ["Sb", "4b", 0.5, 0.5, 0.5]], "relaxed_in": "r²SCAN", "starting_structure": "a calculated one from the Materials Project"}, "ground_state": {"method": "r²SCAN", "program": "dft", "energy_above_hull_meV_per_atom": 0, "magnetic_order": "none"}, "notes_on_the_results": {"notes": ["The Born charges, as means over directions and each element's atoms, are 5.11 for Nb, −7.49 for Ru and 2.38 for Sb. A flat surface's strongest phonon polariton, at which the permittivity is −1, lies at 294 cm⁻¹.", "The lines are at their harmonic, transverse frequencies. Stability away from Γ wasn't calculated. Intensities are areas, averaged over directions and for a mole of the formula as it's written. A relative one has the largest as 100. Only the main shares of the kinetic energy are given. A line with no motion named may still stretch bonds.", "The remaining notes are on the crystal's structure and ground state.", "Without spin–orbit coupling, a narrow gap in r²SCAN of a compound of Sb, Te, Hg or Tl can be too wide as well as too narrow."]}, "run_times": {"this_property": ["r²SCAN DFPT Γ-point phonons, permittivity and Born charges with their ground state (3 atoms, 6×6×6 k-mesh, 6×6×6 k-mesh for the density and further k-points of its own for the field's response): 14 s on 4 vCPUs (AMD EPYC)."]}}